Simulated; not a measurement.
{"formula": "LaBi3Te6", "space_group": "P2_1/m", "property": "relaxed structure and formation energy", "method": {"name": "r²SCAN+rVV10", "program": "dft"}, "notes": ["A learned potential took the relaxation's first steps, and DFT finished it. No distortion of lower symmetry was looked for, except any that an order of spins or orbitals brings, so the crystal may be unstable against one.", "The values with spin–orbit coupling rest on a further run, with no atom moved. All the others leave it out. In our tests on four compounds of Pb, formation energies lay 0.12 eV per atom below measured enthalpies on average without the coupling, and 0.03 below with it.", "The hull is built from a list of measured and predicted phases of these elements, in the same method. Most of those were relaxed by a learned potential and then loosely by DFT, which in a few left the potential's cell as it was.", "Without spin–orbit coupling, which lowers free atoms of Tl, Pb, Bi and Po, the cohesive energy is too high.", "A label such as Bi1 counts that element's sites, in the structure's order.", "The formation energy is relative to double hcp La, rhombohedral Bi and trigonal Te.", "Our list of phases has no other structure of this formula, so none was compared.", "Its band edges weren't searched for again with spin–orbit coupling, so its gap with that may be too wide. Its two gaps alone don't show whether spin–orbit coupling has inverted the bands.", "Without spin–orbit coupling, the gap in r²SCAN+rVV10 of a compound of Pb, Bi or Po can be far wider than the real one, as it is in PbTe and Bi₂Te₃.", "With spin–orbit coupling a gap in r²SCAN+rVV10 is usually too narrow, unless the bands are inverted, so it needn't be nearer the real one than the gap without."], "structure": {"cell": {"a": 13.141, "b": 4.403, "c": 13.132, "beta": 110.34}, "sites": [["La", "2e", 0.1959, 0.25, 0.0437], ["Bi", "2e", 0.3423, 0.25, 0.4501], ["Bi", "2e", 0.6028, 0.25, 0.1483], ["Bi", "2e", 0.9598, 0.25, 0.6953], ["Te", "2e", 0.1217, 0.25, 0.4759], ["Te", "2e", 0.2342, 0.25, 0.8005], ["Te", "2e", 0.5626, 0.25, 0.3862], ["Te", "2e", 0.6011, 0.25, 0.9201], ["Te", "2e", 0.7577, 0.25, 0.7478], ["Te", "2e", 0.9721, 0.25, 0.1081]], "relaxed_in": "r²SCAN+rVV10", "before_relaxation": {"source": "a calculated one from the Alexandria database", "space_group": "P2_1/m", "cell": {"a": 13.241, "b": 4.454, "c": 13.322, "beta": 110.18}, "sites": [["La", "2e", 0.1958, 0.25, 0.0423], ["Bi", "2e", 0.3413, 0.25, 0.445], ["Bi", "2e", 0.6029, 0.25, 0.1497], ["Bi", "2e", 0.9604, 0.25, 0.7003], ["Te", "2e", 0.1193, 0.25, 0.4692], ["Te", "2e", 0.2335, 0.25, 0.8026], ["Te", "2e", 0.5672, 0.25, 0.3918], ["Te", "2e", 0.602, 0.25, 0.9233], ["Te", "2e", 0.7575, 0.25, 0.7526], ["Te", "2e", 0.9717, 0.25, 0.105]]}}, "values": {"formation_energy_eV_per_atom": -0.647, "energy_above_hull_meV_per_atom": 27, "cohesive_energy_eV_per_atom": 3.34, "band_gap_eV": 0.9, "gap_is_direct": false, "least_direct_gap_eV": 0.93, "density_g_per_cm3": 7.14, "volume_Å3_per_atom": 35.62, "magnetic_order": "none", "formation_energy_with_spin_orbit_eV_per_atom": -0.586, "band_gap_with_spin_orbit_eV": 0.11, "least_direct_gap_with_spin_orbit_eV": 0.28, "dimensions_of_bonding": 3, "is_polar": false, "nearest_neighbours_Å": {"Bi–Te": 2.97, "La–Te": 3.26}, "neighbours": {"La": "8 Te at 3.26 to 3.40 Å", "Bi1, Bi2 and Bi3": "6 Te at 2.97 to 3.38 Å", "Te1": "3 Bi (1 at 3.03 and 2 at 3.06 Å)", "Te2": "3 Bi (2 at 2.98 and 1 at 3.38 Å, the nearest two 95° apart) and 1 La at 3.40 Å", "Te3": "4 Bi (2 at 3.03, 1 at 3.28 and 1 at 3.34 Å)", "Te4": "3 Bi (1 at 2.99 and 2 at 3.34 Å) and 2 La at 3.36 Å", "Te5": "3 Bi (1 at 2.97 and 2 at 3.31 Å) and 2 La at 3.40 Å", "Te6": "3 La (2 at 3.26 and 1 at 3.33 Å) and 2 Bi at 3.27 Å"}, "lowest_mixture_of_other_formulas": [{"formula": "Bi2Te3", "space_group": "R-3m", "share_of_atoms": 0.639, "formation_energy_eV_per_atom": -0.268, "structure_is_from": "the Materials Project"}, {"formula": "La6Te11", "space_group": "C222", "share_of_atoms": 0.283, "formation_energy_eV_per_atom": -1.717, "structure_is_from": "our own calculations"}, {"formula": "Bi4Te3", "space_group": "R-3m", "share_of_atoms": 0.078, "formation_energy_eV_per_atom": -0.202, "structure_is_from": "the Materials Project"}], "energy_above_that_mixture_meV_per_atom": 27}, "notes_on_the_results": {"notes": ["Through its 8 Te, La shares faces with 2 La and 1 Bi, edges with 2 La and 6 Bi, and corners with 6 Bi. Through its 6 Te, Bi1 shares edges with 1 La and 6 Bi, and corners with 2 La and 3 Bi (Bi–Te–Bi 120 to 133°). Through its 6 Te, Bi2 shares edges with 3 La and 4 Bi, and corners with 2 La and 5 Bi (Bi–Te–Bi 120 to 133°). Through its 6 Te, Bi3 shares a face with 1 La, edges with 2 La and 4 Bi, and corners with 2 La and 2 Bi (Bi–Te–Bi 132°).", "The relaxed crystal is itself among the listed phases, one from Alexandria.", "No moments survive from a start with parallel spins.", "The band gap is indirect, from the zone-boundary point k = (0, 0, 0.5) to the zone-boundary point k = (0.5, 0, 0). At their nearest, the two edges' k-points lie 0.29 Å⁻¹ apart. The least direct gap lies at the zone-boundary point k = (0, 0, 0.5). Here k is in the reciprocal axes of the conventional cell."], "on_the_method": {"known_error": "On compounds with a large volume per atom in our tests, it missed measured formation enthalpies by 0.06 eV per atom and volumes by 1.7% on average. Its competing phases and elements may have used any of our builds. Put on one zero, their energies agreed within 0.13 meV per atom in nine of ten, but about one magnetic run in fifty ended in another state."}}, "run_times": {"relaxation_and_ground_state": ["The learned potential PET-MAD, first guess at the structure, which DFT may not use (20 atoms): 11 s on 4 vCPUs (AMD EPYC).", "r²SCAN+rVV10 single point, 2 runs (20 atoms): 14 s (16 k-points, spin-polarised) and 21 s (96 k-points) on 16 vCPUs (AMD EPYC).", "r²SCAN+rVV10 single point (20 atoms, 18 k-points): 22 s on 4 vCPUs (AMD EPYC).", "r²SCAN+rVV10 relaxation, 2 runs (20 atoms): 19 s (56 k-points, 2 steps) and 34 s (32 k-points, 9 steps) on 16 vCPUs (AMD EPYC).", "r²SCAN+rVV10 single point with band energies, 4 runs (20 atoms, 36 k-points): from 15 s (bands at 11 k-points) to 35 s (bands at 71 k-points) on 16 vCPUs (AMD EPYC), summing to 94 s.", "r²SCAN+rVV10+SOC single point with band energies (20 atoms, 18 k-points, bands at 15 k-points): 36 s on 16 vCPUs (AMD EPYC).", "Together these used 60 vCPU-minutes."]}}